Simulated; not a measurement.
{"formula": "Y2Cu4AlSi3", "space_group": "P-4m2", "property": "relaxed structure and formation energy", "method": {"name": "r²SCAN", "program": "dft", "known_error": "On alloys and other crystals with few anions or none in our tests, it missed measured formation enthalpies by 0.05 eV per atom and volumes by 1.5% on average. Its competing phases and elements may have used any of our builds. Put on one zero, their energies agreed within 0.13 meV per atom in nine of ten, but about one magnetic run in fifty ended in another state."}, "notes": ["A learned potential took the relaxation's first steps, and DFT finished it. No distortion of lower symmetry was looked for, except any that an order of spins or orbitals brings, so the crystal may be unstable against one.", "The hull is built from a list of measured and predicted phases of these elements, in the same method. Most of those were relaxed by a learned potential and then loosely by DFT, which in a few left the potential's cell as it was.", "In our tests the cohesive energies of 22 transition metals missed by 0.4 eV per atom on average, and a compound carries its elements' errors in proportion.", "The states at the Fermi level are averaged over about 0.1 eV.", "A label such as Cu1 counts that element's sites, in the structure's order.", "The formation energy is relative to hcp Y (ferromagnetic in r²SCAN, unlike the real metal; the moments lower that metal by about 40 meV per Y atom), fcc Cu, fcc Al and diamond Si.", "Our list of phases has no other structure of this formula, so none was compared."], "values": {"formation_energy_eV_per_atom": -0.596, "energy_above_hull_meV_per_atom": 10, "cohesive_energy_eV_per_atom": 4.74, "band_gap_eV": 0.0, "states_at_fermi_level_per_eV_per_atom": 0.29, "unenhanced_sommerfeld_coefficient_mJ_per_K2_per_mol_of_atoms": 0.68, "density_g_per_cm3": 5.7, "volume_Å3_per_atom": 15.82, "magnetic_order": "none", "dimensions_of_bonding": 3, "is_polar": false, "nearest_neighbours_Å": {"Cu–Si": 2.32, "Cu–Al": 2.43, "Y–Si": 3.0}, "neighbours": {"Y": "6 Si (4 at 3.00 and 2 at 3.29 Å), 8 Cu (4 at 3.04 and 4 at 3.14 Å) and 2 Al at 3.29 Å [1 more Si at 3.78 Å]", "Cu1 and Cu2": "4 Si at 2.38 Å, 4 Cu at 2.79 Å and 4 Y at 3.14 Å", "Cu3": "3 Si (1 at 2.32 and 2 at 2.43 Å), 2 Al at 2.43 Å and 4 Y at 3.04 Å", "Al": "4 Cu at 2.43 Å, 4 Si at 2.79 Å and 4 Y at 3.29 Å [distorted cuboctahedron]", "Si1": "4 Cu at 2.43 Å, 4 Al at 2.79 Å and 4 Y at 3.29 Å [distorted cuboctahedron]", "Si2": "5 Cu (1 at 2.32 and 4 at 2.38 Å) and 4 Y at 3.00 Å"}, "shortest_distances_of_other_pairs_Å": {"Si–Si": 3.86, "Y–Y": 3.95, "Al–Al": 3.95}, "lowest_mixture_of_other_formulas": [{"formula": "YCu2Si2", "space_group": "I4/mmm", "share_of_atoms": 0.55, "formation_energy_eV_per_atom": -0.632, "structure_is_from": "the Materials Project"}, {"formula": "YCu6Al5", "space_group": "Fddd", "share_of_atoms": 0.24, "formation_energy_eV_per_atom": -0.411, "structure_is_by_analogy": true}, {"formula": "YCuSi", "space_group": "P6_3/mmc", "share_of_atoms": 0.12, "formation_energy_eV_per_atom": -0.736, "structure_is_from": "the Materials Project"}, {"formula": "Y3Cu2Si4", "space_group": "C2/m", "share_of_atoms": 0.09, "formation_energy_eV_per_atom": -0.794, "structure_is_from": "Alexandria"}], "energy_above_that_mixture_meV_per_atom": 10}, "structure": {"cell": {"a": 3.948, "c": 10.15}, "sites": [["Y", "2g", 0, 0.5, 0.2408], ["Cu", "1a", 0, 0, 0], ["Cu", "1b", 0.5, 0.5, 0], ["Cu", "2g", 0, 0.5, 0.6396], ["Al", "1c", 0.5, 0.5, 0.5], ["Si", "1d", 0, 0, 0.5], ["Si", "2g", 0, 0.5, 0.8687]], "relaxed_in": "r²SCAN", "before_relaxation": {"source": "a calculated one from the Alexandria database", "space_group": "P-4m2", "cell": {"a": 3.997, "c": 10.097}, "sites": [["Y", "2g", 0, 0.5, 0.2405], ["Cu", "1a", 0, 0, 0], ["Cu", "1b", 0.5, 0.5, 0], ["Cu", "2g", 0, 0.5, 0.6387], ["Al", "1c", 0.5, 0.5, 0.5], ["Si", "1d", 0, 0, 0.5], ["Si", "2g", 0, 0.5, 0.8691]]}}, "notes_on_the_results": {"notes": ["No lower state came from starting with parallel or opposed spins."]}, "run_times": {"relaxation_and_ground_state": ["The learned potential PET-MAD, first guess at the structure, which DFT may not use (10 atoms): 11 s on 4 vCPUs (AMD EPYC).", "r²SCAN single point, 11 runs: from 11 s (10 atoms, 64 k-points, spin-polarised) to 48 s (20 atoms, 98 k-points, spin-polarised, light settings) on 4 vCPUs (AMD EPYC), summing to 3.9 min.", "r²SCAN single point, 2 runs (20 atoms, spin-polarised, light settings): 18 s (100 k-points) and 26 s (128 k-points) on 16 vCPUs (AMD EPYC).", "r²SCAN relaxation (10 atoms, 256 k-points, 5 steps): 9 s on 16 vCPUs (AMD EPYC).", "r²SCAN single point with band energies (10 atoms, 294 k-points, bands at 149 k-points): 12 s on 16 vCPUs (AMD EPYC).", "Together these used 34 vCPU-minutes."]}}